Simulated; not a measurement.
{"formula": "CrPd3", "space_group": "Pm-3m", "property": "altermagnetism and spin splitting", "method": {"name": "r²SCAN", "program": "dft", "known_error": "Its classing of a given order agreed with a second analysis for all 137 antiferromagnets in our tests, so it is as sure as the calculated order and structure."}, "notes": ["In the calculated order, spins are opposed in all of the Cr–Cr pairs at 3.89 Å and in none at 5.50 Å. The real crystal's pattern can be another.", "The remaining notes are on the crystal's structure and ground state.", "r²SCAN can give a metal moments that are too large, or that the real one lacks, and can choose the wrong order."], "values": {"is_altermagnet": false, "largest_spin_moment_within_a_sphere_μB": 3.43}, "structure": {"cell": {"a": 3.892}, "sites": [["Cr", "1a", 0, 0, 0], ["Pd", "3c", 0, 0.5, 0.5]], "relaxed_in": "r²SCAN", "starting_structure": "a calculated one from the Materials Project"}, "ground_state": {"method": "r²SCAN", "program": "dft", "energy_above_hull_meV_per_atom": 0, "magnetic_order": "antiferromagnetic"}, "notes_on_the_results": {"notes": ["It isn't an altermagnet, since a translation takes one spin's atoms to the other's, which makes the two spins' bands the same at every k-point. None of the orders that were searched is one."]}}